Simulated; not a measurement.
{"material": "amorphous SiO₂/largely crystalline HfO₂ with an oxide layer of 75% Mg and 25% Ge", "family": "dipole layers between amorphous silica and largely crystalline hafnia", "design": {"dopant": "Ge", "codopant": "Mg", "share": 75}, "added_cations_1e14_per_cm2": {"Ge": 1.81, "Mg": 5.44}, "method": "Learned potentials made this structure. NEP89 quenched the two films, and PET-MAD relaxed them, and then, with every mass set to 25 u, melted the middle of the stack at 5000 K, held it at 3200 K for 4.5 ps, cooled it to 1400 K in 9 ps and then to 100 K, and relaxed it. r²SCAN at 500 eV (PAW, Γ point, dipole correction) then relaxed it for up to 12 steps, towards 0.12 eV/Å. Atoms tagged 0 stayed where the potentials put them, and those tagged 2 moved as one body. The undoped stacks' and crystalline oxides' values were calculated beforehand in the DFT code, with the same PAW files. A threshold shift is the vacuum step of a blank, which is the same stack with a layer of HfO₂, less this stack's.", "check_against_measurements": "This method missed its check: for six elements, differences between mean shifts were 0.32 V off, where 0.25 was allowed and predicting no change gives 0.44. That supports a large change's direction, and not its size. The other quantities are unchecked. No measured shift was compared for Ge.", "limits": "There is no silicon channel, gate metal or fixed charge, and the layer was put at the interface by hand. The potentials have no explicit long-range electrostatics. PET-MAD's energies favour large dipoles more than r²SCAN's do, so it probably exaggerates differences between layers. The slab's free faces can set its gap. The melt's height is fixed by an assumed volume for each oxide, which the added thickness mostly repeats.", "note": "This is one small glass. Its step scatters from glass to glass by 0.6 to 1.2 V, depending on the layer, so only the mean of many is a prediction. A state's shares are as the DFT code divides it among the atoms, and another division would give other shares.", "zero_of_the_shifts": "The blank only adds HfO₂ to HfO₂, which should shift nothing, yet its vacuum step lies 0.26 ± 0.05 V from that of the stack with no layer, for an unknown cause. So the zero of these shifts is unsure by about that much, and those from the blank were mostly more negative than the measured ones.", "threshold_shift_of_all_cells_V": {"mean": -0.305, "standard_error": 0.086, "cells": 127, "mean_from_the_stack_with_no_layer": -0.042}, "r2SCAN": {"vacuum_step_hafnia_less_silica_eV": -1.467, "slab_gap_eV": 4.573, "highest_filled_state_shares": {"O": 0.95, "Si": 0.0, "Hf": 0.05, "Ge": 0.0, "Mg": 0.0}, "lowest_empty_state_shares": {"O": 0.4, "Si": 0.0, "Hf": 0.59, "Ge": 0.0, "Mg": 0.0}, "threshold_shift_V": -0.214, "largest_force_left_eV_per_angstrom": 0.113, "dopants": {"Ge": {"effective_coordination_number": 3.98, "oxygen_bond_angstrom": 1.751, "share_of_its_oxygens_on_Si": 0.38, "share_of_its_oxygens_on_Hf": 0.5}, "Mg": {"effective_coordination_number": 4.45, "oxygen_bond_angstrom": 2.045, "share_of_its_oxygens_on_Si": 0.35, "share_of_its_oxygens_on_Hf": 0.65}}, "Si_O_Si_bridges": 43, "oxygens_on_one_Si": 10, "O_O_bonds": 0}, "structure_from_the_learned_potentials": {"cell_angstrom": [10.5, 10.5, 28.0], "elements": "O O Si O O Si O Si Si O O O Si O O O O O O O O O O Si O O O O O Si Si O Si Si O O O O Si O O O O Si Si O Si Si Si O O Si Si O Si O O O Si O O O Si O Si O O Si O O O Si O O Hf O O O Hf O Hf O O O O O O Hf O O Hf O O O O O Hf O Hf O Hf O Hf O Hf Hf O Hf Hf Hf O Hf O O Hf O O Hf O Hf O Hf O O O O O O O O Hf Hf O Hf O O O O Hf O Hf O O O Ge Mg Mg Mg O O O O O O Mg O Mg O O Mg Ge O", "tags": "101110010000011110111100011001100101111000100010100000101101001000011010121221211211122112111121122211222212222121212122112212211112111222211212111111111111111111", "positions_angstrom": [[7.057, 5.281, 12.989], [4.267, 9.809, 8.694], [2.273, 2.684, 10.34], [7.577, 3.657, 15.364], [0.937, 2.233, 11.152], [1.011, 0.326, 6.646], [6.202, 9.382, 6.773], [7.826, 0.196, 12.018], [4.406, 6.244, 7.115], [1.91, 1.123, 5.545], [3.037, 5.492, 7.506], [6.726, 3.792, 5.086], [10.164, 8.204, 6.534], [1.129, 6.662, 9.957], [9.395, 0.67, 12.12], [9.12, 1.445, 15.468], [8.942, 3.131, 11.473], [7.624, 4.59, 7.504], [2.271, 9.624, 10.56], [4.539, 5.525, 12.338], [3.482, 3.223, 11.293], [2.947, 1.401, 9.663], [8.337, 10.475, 7.764], [10.288, 6.881, 9.075], [7.386, 8.302, 8.812], [1.889, 3.828, 9.245], [7.794, 9.241, 11.288], [5.408, 3.419, 7.367], [9.9, 5.67, 8.069], [2.646, 9.232, 12.119], [5.999, 6.363, 12.366], [10.489, 1.35, 7.352], [3.357, 1.663, 6.072], [1.485, 6.604, 11.533], [8.288, 2.269, 6.432], [0.219, 7.037, 12.45], [1.95, 5.131, 11.953], [9.836, 8.059, 14.965], [7.722, 7.92, 10.342], [9.252, 4.658, 5.582], [2.946, 2.609, 7.353], [0.332, 9.541, 5.921], [3.946, 9.882, 12.727], [2.288, 4.052, 7.681], [7.985, 3.82, 6.114], [8.599, 2.178, 9.068], [7.79, 2.65, 10.382], [4.647, 9.438, 7.153], [2.82, 10.372, 9.223], [0.233, 6.815, 5.899], [1.908, 10.267, 7.871], [6.268, 4.406, 8.357], [8.918, 1.454, 7.67], [4.84, 5.424, 5.749], [10.426, 2.466, 15.217], [10.433, 8.205, 8.148], [2.759, 7.566, 11.982], [6.683, 3.757, 9.821], [7.622, 9.087, 7.427], [9.108, 7.097, 10.182], [4.16, 0.255, 6.3], [5.475, 5.844, 8.324], [10.122, 2.133, 12.089], [4.175, 7.852, 6.906], [10.364, 5.351, 6.537], [8.543, 8.26, 6.374], [1.026, 4.237, 6.68], [3.313, 4.378, 12.41], [3.122, 3.774, 13.87], [4.233, 2.712, 5.156], [7.092, 1.347, 11.083], [5.255, 3.833, 5.771], [5.216, 6.264, 17.431], [6.761, 0.838, 22.854], [7.598, 2.486, 18.884], [6.764, 4.338, 22.864], [1.51, 0.836, 22.855], [5.753, 9.688, 17.384], [2.805, 9.579, 22.486], [3.275, 10.093, 17.833], [6.843, 6.164, 18.707], [9.531, 2.586, 21.095], [6.849, 1.762, 17.156], [9.492, 2.579, 17.997], [5.154, 5.283, 15.073], [9.203, 7.838, 22.907], [6.809, 6.085, 20.902], [4.285, 4.341, 17.52], [3.243, 2.51, 18.321], [6.806, 9.588, 20.897], [1.274, 6.139, 18.742], [2.691, 7.612, 18.468], [4.539, 8.108, 15.567], [8.135, 7.774, 18.762], [6.81, 2.594, 20.9], [0.012, 6.224, 17.17], [1.266, 2.638, 18.467], [1.558, 6.082, 20.902], [2.808, 2.582, 22.488], [6.762, 7.839, 22.856], [7.129, 9.562, 18.809], [7.915, 4.493, 18.481], [8.057, 9.585, 22.481], [4.278, 9.581, 21.095], [0.144, 0.836, 21.381], [8.058, 2.584, 22.485], [5.42, 4.345, 19.188], [8.058, 6.085, 22.488], [2.807, 6.08, 22.49], [0.143, 7.835, 21.382], [3.951, 7.832, 22.912], [4.752, 1.066, 17.458], [3.956, 4.33, 22.914], [5.9, 2.701, 13.727], [5.392, 7.832, 21.385], [2.392, 4.979, 17.358], [4.28, 6.082, 21.102], [7.01, 1.587, 15.091], [1.51, 7.832, 22.858], [0.147, 4.335, 21.385], [5.753, 7.52, 13.48], [1.606, 9.409, 18.774], [9.202, 0.832, 22.906], [9.529, 9.586, 21.089], [5.599, 7.942, 19.278], [3.95, 0.827, 22.908], [1.56, 2.592, 20.901], [5.731, 0.943, 19.27], [0.556, 4.326, 19.29], [5.141, 0.646, 15.315], [4.382, 8.242, 17.547], [5.397, 4.334, 21.389], [0.916, 1.822, 16.41], [9.651, 0.614, 17.361], [0.682, 0.799, 19.088], [4.283, 2.585, 21.101], [1.556, 9.583, 20.898], [9.206, 4.333, 22.908], [5.392, 0.832, 21.382], [0.316, 7.847, 19.318], [9.302, 7.872, 16.891], [1.513, 4.335, 22.863], [8.45, 0.602, 19.108], [9.53, 6.085, 21.098], [6.366, 4.304, 14.277], [3.827, 6.83, 14.134], [1.234, 5.37, 15.731], [4.12, 2.256, 14.496], [1.406, 9.383, 13.225], [7.13, 0.129, 13.507], [8.283, 9.668, 16.959], [0.341, 9.427, 17.246], [4.657, 2.858, 16.32], [6.571, 6.94, 10.972], [8.831, 4.621, 16.701], [10.354, 4.032, 15.582], [5.287, 9.521, 14.053], [0.161, 2.407, 13.607], [1.91, 6.857, 14.683], [6.16, 6.893, 15.532], [0.69, 7.91, 13.911], [7.788, 6.494, 16.55]]}, "structure_after_r2SCAN": {"cell_angstrom": [10.5, 10.5, 28.0], "elements": "O O Si O O Si O Si Si O O O Si O O O O O O O O O O Si O O O O O Si Si O Si Si O O O O Si O O O O Si Si O Si Si Si O O Si Si O Si O O O Si O O O Si O Si O O Si O O O Si O O Hf O O O Hf O Hf O O O O O O Hf O O Hf O O O O O Hf O Hf O Hf O Hf O Hf Hf O Hf Hf Hf O Hf O O Hf O O Hf O Hf O Hf O O O O O O O O Hf Hf O Hf O O O O Hf O Hf O O O Ge Mg Mg Mg O O O O O O Mg O Mg O O Mg Ge O", "tags": "101110010000011110111100011001100101111000100010100000101101001000011010121221211211122112111121122211222212222121212122112212211112111222211212111111111111111111", "positions_angstrom": [[7.006, 5.421, 12.878], [4.267, 9.809, 8.694], [2.246, 2.656, 10.312], [7.579, 3.78, 15.165], [0.823, 2.134, 10.879], [1.011, 0.326, 6.646], [6.202, 9.382, 6.773], [7.808, 0.157, 11.921], [4.406, 6.244, 7.115], [1.91, 1.123, 5.545], [3.037, 5.492, 7.506], [6.726, 3.792, 5.086], [10.164, 8.204, 6.534], [1.158, 6.711, 9.91], [9.373, 0.626, 11.995], [9.108, 1.602, 15.15], [8.874, 3.102, 11.452], [7.624, 4.59, 7.504], [2.168, 9.684, 10.479], [4.457, 5.547, 12.203], [3.283, 3.183, 11.459], [3.045, 1.433, 9.656], [8.337, 10.475, 7.764], [10.288, 6.881, 9.075], [7.386, 8.302, 8.812], [1.951, 3.856, 9.259], [7.773, 9.168, 11.283], [5.408, 3.419, 7.367], [9.9, 5.67, 8.069], [2.565, 9.378, 12.033], [5.904, 6.408, 12.205], [10.489, 1.35, 7.352], [3.357, 1.663, 6.072], [1.443, 6.733, 11.493], [8.288, 2.269, 6.432], [0.163, 7.227, 12.331], [1.854, 5.258, 11.956], [9.687, 8.252, 14.779], [7.711, 7.872, 10.311], [9.252, 4.658, 5.582], [2.946, 2.609, 7.353], [0.332, 9.541, 5.921], [3.875, 10.044, 12.583], [2.288, 4.052, 7.681], [7.985, 3.82, 6.114], [8.599, 2.178, 9.068], [7.738, 2.623, 10.35], [4.647, 9.438, 7.153], [2.833, 10.41, 9.196], [0.233, 6.815, 5.899], [1.908, 10.267, 7.871], [6.268, 4.406, 8.357], [8.918, 1.454, 7.67], [4.84, 5.424, 5.749], [10.436, 2.59, 14.921], [10.433, 8.205, 8.148], [2.729, 7.696, 11.945], [6.643, 3.741, 9.813], [7.622, 9.087, 7.427], [9.096, 7.048, 10.169], [4.16, 0.255, 6.3], [5.475, 5.844, 8.324], [10.095, 2.084, 11.923], [4.175, 7.852, 6.906], [10.364, 5.351, 6.537], [8.543, 8.26, 6.374], [1.026, 4.237, 6.68], [3.186, 4.483, 12.418], [2.992, 4.002, 13.932], [4.233, 2.712, 5.156], [7.053, 1.281, 10.976], [5.255, 3.833, 5.771], [5.189, 6.514, 17.133], [6.739, 1.04, 22.486], [7.6, 2.726, 18.554], [6.742, 4.539, 22.496], [1.487, 1.038, 22.486], [5.73, 9.879, 17.037], [2.783, 9.78, 22.117], [3.242, 10.295, 17.51], [6.841, 6.373, 18.354], [9.509, 2.787, 20.727], [6.876, 1.859, 16.88], [9.475, 2.81, 17.625], [5.142, 5.388, 14.969], [9.18, 8.039, 22.538], [6.787, 6.286, 20.534], [4.338, 4.576, 17.068], [3.239, 2.691, 17.928], [6.784, 9.789, 20.529], [1.275, 6.309, 18.355], [2.659, 7.819, 18.155], [4.494, 8.312, 15.277], [8.1, 7.996, 18.514], [6.788, 2.796, 20.532], [-0.003, 6.315, 16.808], [1.283, 2.829, 18.136], [1.535, 6.284, 20.534], [2.786, 2.783, 22.12], [6.739, 8.04, 22.487], [7.098, 9.809, 18.465], [7.957, 4.719, 18.221], [8.035, 9.786, 22.112], [4.255, 9.782, 20.727], [0.121, 1.037, 21.012], [8.036, 2.785, 22.116], [5.428, 4.523, 18.777], [8.036, 6.286, 22.119], [2.784, 6.281, 22.122], [0.121, 8.036, 21.013], [3.929, 8.033, 22.544], [4.714, 1.254, 17.153], [3.934, 4.532, 22.546], [5.858, 2.854, 13.472], [5.37, 8.034, 21.016], [2.415, 5.144, 17.02], [4.258, 6.284, 20.733], [6.97, 1.729, 14.864], [1.487, 8.033, 22.489], [0.124, 4.537, 21.017], [5.64, 7.626, 13.23], [1.585, 9.609, 18.414], [9.18, 1.034, 22.538], [9.507, 9.788, 20.721], [5.577, 8.166, 18.941], [3.928, 1.028, 22.54], [1.538, 2.793, 20.533], [5.692, 1.113, 18.941], [0.558, 4.518, 18.938], [5.073, 0.807, 15.04], [4.353, 8.452, 17.252], [5.375, 4.536, 21.02], [0.922, 1.99, 16.118], [9.624, 0.812, 17.06], [0.656, 0.996, 18.748], [4.26, 2.786, 20.733], [1.534, 9.784, 20.53], [9.183, 4.534, 22.54], [5.369, 1.034, 21.014], [0.24, 8.022, 18.883], [9.337, 8.038, 16.772], [1.491, 4.536, 22.495], [8.445, 0.843, 18.813], [9.508, 6.286, 20.73], [6.33, 4.411, 14.134], [3.702, 7.168, 13.856], [1.322, 5.385, 15.336], [4.066, 2.368, 14.217], [1.336, 9.556, 13.119], [7.1, 0.166, 13.393], [8.285, 9.841, 16.702], [0.346, 9.642, 16.882], [4.778, 3.009, 15.997], [6.501, 6.904, 10.804], [8.909, 4.798, 16.428], [10.339, 4.166, 15.187], [5.257, 9.686, 13.859], [0.291, 2.4, 13.351], [1.842, 7.075, 14.534], [6.136, 7.072, 15.254], [0.58, 8.105, 13.81], [7.76, 6.691, 16.332]]}, "run_times": ["melt and quench of 2 cells with the learned potential PET-MAD, 64 runs (162 atoms): 1,965 to 5,062 s each on 4 vCPUs (AMD EPYC, Intel Xeon).", "r²SCAN relaxation, 128 runs (162 atoms): 95 to 1,274 s each on 16 vCPUs (AMD EPYC, Intel Xeon).", "HSE06 single point, 3 runs (162 atoms): 422 to 584 s each on 16 vCPUs (AMD EPYC)."]}